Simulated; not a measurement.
{"material": "Hf0.5Zr0.5O2 with Al on 6.25% of the cation sites and compensating vacancies on 1.56% of the O sites, as a (111) film at +2% biaxial strain", "wanted": "its permittivity, stiffness and piezoelectric constants", "series": ["Hf0.5Zr0.5O2 with 2 Al on cation sites and 1 anion vacancy, in a cell of 32 formula units, as a (111) film: the strain changes", "Fluorite oxides with 2 Al on cation sites and 1 anion vacancy, in a cell of 32 formula units, as a (111) film at +2% strain: the host changes", "Hf0.5Zr0.5O2 with 2 X on cation sites and 1 anion vacancy, in a cell of 32 formula units, as a (111) film at +2% strain: the element X changes", "Hf0.5Zr0.5O2 with 2n Al on cation sites and n anion vacancies, in a cell of 32 formula units, as a (111) film at +2% strain: the number n changes"], "method": "Plane-wave PAW DFT in our DFT code, at 0 K, in a neutral periodic cell of 32 formula units, Hf15Zr15Al2O63, with a smooth cutoff centred at 570 eV (510 in HSE06). Structures were searched with the learned potential PET-MAD, and relaxed on the forces of r²SCAN+rVV10. The cations are in one fixed quasi-random arrangement. Vacancies and guest anions are on the lowest sites that a search of each stress-free phase found. The search for the tetragonal phase leans against forms in which Hf and Zr lose their eighth bond, so such a form can lie lower. The film is a bulk cell with no surfaces, whose plane is held at this strain from the same composition's stress-free polar phase (positive is tensile). It can stretch and shear out of that plane. The other phases are clamped to that plane, each in the lowest of the orientations that fit it best. One that wasn't found may last in an orientation that fits less well. Values in r²SCAN, PBEsol and LDA are each relaxed again in that functional, on its own lattice. Gaps are between the last filled and the first empty level on four k-points that include Γ, after a search for lower electronic states, and HSE06's are on the r²SCAN+rVV10 structures. Optical permittivities and Born charges are by perturbation theory, on k-points that our DFT code refines. The ions' harmonic response, the stiffness and the Berry phases are by finite differences on the k-point (¼, ¼, ¼).", "definitions": "Permittivities are relative and at fixed strain, stiffnesses are at fixed field, and piezoelectric constants are the proper ones. All are those of one domain, with no part from moving walls, hopping defects or a change of phase. Axes 1, 2 and 3 are x, y and z, which lie along or near each cell's a, b and c. In the polar phase a is the long axis, and c points along the polarisation as counted from the fluorite structure. The tetragonal phase has a cell like the fluorite's, and its fourfold axis is that of its largest shift, which is usually a. d33f is along the normal of the film, with the plane across it clamped. A mean is a third of the trace. Stiffnesses are the slopes of the stress in the strained state, and C13 is that of σ3. The effective polar frequency is that at which one vibration with all the Born charges' strength would give the ions' part of the permittivity. The shifts are means along axis 3, for a field or a strain along it, and linearity is tested only there. Coordinations are Hoppe's effective ones.", "known_errors": ["Mean errors of r²SCAN+rVV10 against measurements at room temperature, with marks that were set beforehand: monoclinic and polar fluorites' static permittivity, 17% on 4 values (mark 25%); bulk yttria-stabilised zirconia's static permittivity, 21% on 4 values (mark 20%) and 44% on 1 change with doping, which misses; doped tetragonal and cubic films' static permittivity, 41% on 6 values (mark 25%), which misses; yttria-stabilised zirconia's optical permittivity, 9% on 1 value (mark 10%).", "For HfO2 and its alloys alone, the sizes were off by these amounts: static permittivity −31 to +145% (8 values).", "For ZrO2 and its alloys alone, the sizes were off by these amounts: static permittivity −11 to +27% (6 values); optical permittivity +9% (1 value).", "Laboratories differ by up to about half on these permittivities. Stiffnesses, piezoelectric constants, strained films and uncompensated vacancies weren't checked against measurements.", "Against denser k-meshes, in one or two doped cells, the semilocal permittivities, stiffnesses and e33 moved by 0.2% at most, and the shears' e by under 2%, but the one k-point splits tetragonal HfO2's two equal principal values by up to 6%.", "In 16 polar cells VASP, along our DFT code's patterns of shifts, differed on average by 2.9% in the ions' part of ε33, 3.7% in e33 and 0.6% in C33.", "In 3 doped hafnias, the standard deviation between two or three quasi-random arrangements was 0 to 2% in the monoclinic phase's mean static permittivity, 1 to 5% in the polar one's, 18 to 39% in the tetragonal one's and 7 to 43% in e33.", "In 5 doped zirconias, the standard deviation between two or three quasi-random arrangements was 0 to 1% in the monoclinic phase's mean static permittivity, 1 to 10% in the polar one's, 2 to 7% in the tetragonal one's and 3 to 32% in e33."], "doubts": ["Some of these results are doubtful; see the notes after them."], "phases": {"polar orthorhombic (Pca2₁)": {"mean_static_permittivity": {"r²SCAN+rVV10": 25.8, "r²SCAN": 26.6}, "static_permittivity_normal_to_the_film": {"r²SCAN+rVV10": 26.7, "r²SCAN": 27.4}, "static_permittivity_11_22_33": {"r²SCAN+rVV10": [20.6, 27.0, 29.7], "r²SCAN": [21.0, 28.1, 30.7]}, "mean_optical_permittivity": {"r²SCAN+rVV10": 4.76, "r²SCAN": 4.73}, "e33_C_per_m2": {"r²SCAN+rVV10": -1.22, "r²SCAN": -1.23}, "e31_C_per_m2": {"r²SCAN+rVV10": -1.68, "r²SCAN": -2.1}, "e32_C_per_m2": {"r²SCAN+rVV10": -1.43, "r²SCAN": -1.46}, "e15_C_per_m2": {"r²SCAN+rVV10": 0.04, "r²SCAN": 0.02}, "e24_C_per_m2": {"r²SCAN+rVV10": 0.91, "r²SCAN": 0.89}, "d33f_pm_per_V": {"r²SCAN+rVV10": 3.0, "r²SCAN": 2.47}, "C11_C22_C33_GPa": {"r²SCAN+rVV10": [293, 362, 375], "r²SCAN": [268, 361, 371]}, "C23_C13_C12_GPa": {"r²SCAN+rVV10": [127, 83, 115], "r²SCAN": [122, 73, 104]}, "C44_C55_C66_GPa": {"r²SCAN+rVV10": [70, 2, 88], "r²SCAN": [70, 12, 83]}, "gap_eV": {"r²SCAN+rVV10": 3.98, "r²SCAN": 4.02, "HSE06": 5.11}, "lattice_constants_A": {"r²SCAN+rVV10": [5.273, 5.072, 5.062], "r²SCAN": [5.292, 5.083, 5.075]}, "no_value": {"PBEsol": "It distorted past our own limits for counting it as that phase, or changed its variant. It ended 0.25 Å rms from the pure polar phase, with 4 atoms over 0.7 Å from its sites, and 24% of the way to the monoclinic phase.", "LDA": "It distorted past our own limits for counting it as that phase, or changed its variant. It ended 0.26 Å rms from the pure polar phase, with 4 atoms over 0.7 Å from its sites, and 24% of the way to the monoclinic phase."}, "what_explains_them_in_r²SCAN+rVV10": {"angles_deg": [91.6, 91.8, 91.3], "volume_per_cation_site_A3": 33.8, "density_g_per_cm3": 7.841, "by_element": {"Al": {"coordination": 5.1, "bond_A": 1.91, "bader_charge_e": 2.59, "mean_born_charge_e": 3.38, "shift_against_O_pm_per_MV_per_cm": 0.93, "shift_against_O_pm_per_percent_of_strain": -1.78}, "Hf": {"coordination": 6.5, "bond_A": 2.127, "bader_charge_e": 2.73, "mean_born_charge_e": 5.2, "shift_against_O_pm_per_MV_per_cm": 1.13, "shift_against_O_pm_per_percent_of_strain": -0.8}, "Zr": {"coordination": 6.4, "bond_A": 2.137, "bader_charge_e": 2.69, "mean_born_charge_e": 5.27, "shift_against_O_pm_per_MV_per_cm": 1.03, "shift_against_O_pm_per_percent_of_strain": -0.85}, "O": {"coordination": 3.2, "bond_A": 2.117, "bader_charge_e": -1.37, "mean_born_charge_e": -2.6}}, "mean_stress_in_the_plane_GPa": 3.4, "anions'_mean_polar_shift_A": 0.2, "vacancies'_and_guest_anions'_sites": [{"what": "anion vacancy", "bonded_sites": ["Al", "Zr", "Zr"], "nearest_dopant_A": 2.2}], "effective_polar_frequency_per_cm": 282, "ions'_part_of_the_permittivity_33": {"linear": 25.0, "between fields of ±1 MV/cm": 25.1}, "with_the_ions_clamped": {"e33_C_per_m2": 0.46, "C33_GPa": 437}, "ions'_part_of_e33_C_per_m2": {"linear": -1.68, "between strains of ±0.5%": -1.68}}}, "tetragonal (P4₂/nmc)": {"orientation": "It has its fourfold axis at about 55° to the film's normal.", "mean_static_permittivity": {"r²SCAN+rVV10": 40.4, "r²SCAN": 40.0, "PBEsol": 43.8, "LDA": 38.4}, "static_permittivity_normal_to_the_film": {"r²SCAN+rVV10": 34.0, "r²SCAN": 35.8, "PBEsol": 37.7, "LDA": 34.0}, "static_permittivity's_principal_values": {"r²SCAN+rVV10": [18.3, 40.2, 62.8], "r²SCAN": [18.4, 41.3, 60.2], "PBEsol": [19.5, 43.9, 68.1], "LDA": [19.2, 44.8, 51.2]}, "mean_optical_permittivity": {"r²SCAN+rVV10": 4.76, "r²SCAN": 4.73, "PBEsol": 5.18, "LDA": 5.19}, "gap_eV": {"r²SCAN+rVV10": 4.54, "r²SCAN": 4.6, "PBEsol": 4.04, "LDA": 4.0, "HSE06": 5.68}, "lattice_constants_A": {"r²SCAN+rVV10": [5.218, 5.073, 5.079], "r²SCAN": [5.236, 5.084, 5.093], "PBEsol": [5.204, 5.068, 5.073], "LDA": [5.153, 5.029, 5.031]}, "share_of_Hf_and_Zr_with_eight_bonds_of_those_that_vacancies_allow": {"r²SCAN+rVV10": 0.53, "r²SCAN": 0.5, "PBEsol": 0.53, "LDA": 0.57}, "what_explains_them_in_r²SCAN+rVV10": {"angles_deg": [91.4, 92.3, 92.0], "volume_per_cation_site_A3": 33.55, "density_g_per_cm3": 7.9, "by_element": {"Al": {"coordination": 4.3, "bond_A": 1.845, "bader_charge_e": 2.59, "mean_born_charge_e": 3.19, "shift_against_O_pm_per_MV_per_cm": 0.31}, "Hf": {"coordination": 6.0, "bond_A": 2.101, "bader_charge_e": 2.72, "mean_born_charge_e": 5.16, "shift_against_O_pm_per_MV_per_cm": 1.75}, "Zr": {"coordination": 6.7, "bond_A": 2.157, "bader_charge_e": 2.7, "mean_born_charge_e": 5.32, "shift_against_O_pm_per_MV_per_cm": 1.74}, "O": {"coordination": 3.1, "bond_A": 2.104, "bader_charge_e": -1.37, "mean_born_charge_e": -2.6}}, "mean_stress_in_the_plane_GPa": 1.7, "anions'_mean_tetragonal_shift_along_a_b_c_A": [0.32, 0.02, 0.03], "vacancies'_and_guest_anions'_sites": [{"what": "anion vacancy", "bonded_sites": ["Al", "Hf", "Hf", "Hf"], "nearest_dopant_A": 2.4}], "effective_polar_frequency_per_cm": 216, "ions'_part_of_the_permittivity_33": {"linear": 38.5, "between fields of ±1 MV/cm": 38.7}}}, "monoclinic (P2₁/c)": {"orientation": "It has its long axis (when stress-free) at about 55° to the film's normal, its twofold axis at about 55° to the film's normal and the normal within its obtuse angle.", "mean_static_permittivity": {"r²SCAN+rVV10": 20.6, "r²SCAN": 22.1, "PBEsol": 21.0, "LDA": 19.8}, "static_permittivity_normal_to_the_film": {"r²SCAN+rVV10": 19.6, "r²SCAN": 19.7, "PBEsol": 20.4, "LDA": 19.5}, "static_permittivity's_principal_values": {"r²SCAN+rVV10": [17.0, 20.3, 24.4], "r²SCAN": [17.3, 20.8, 28.2], "PBEsol": [17.4, 21.5, 24.2], "LDA": [16.8, 20.3, 22.4]}, "mean_optical_permittivity": {"r²SCAN+rVV10": 4.77, "r²SCAN": 4.73, "PBEsol": 5.18, "LDA": 5.19}, "gap_eV": {"r²SCAN+rVV10": 4.32, "r²SCAN": 4.39, "PBEsol": 3.82, "LDA": 3.79, "HSE06": 5.45}, "lattice_constants_A": {"r²SCAN+rVV10": [5.109, 5.278, 4.95], "r²SCAN": [5.131, 5.286, 4.965], "PBEsol": [5.103, 5.277, 4.94], "LDA": [5.05, 5.241, 4.899]}, "what_explains_them_in_r²SCAN+rVV10": {"angles_deg": [90.4, 95.1, 90.9], "volume_per_cation_site_A3": 33.23, "density_g_per_cm3": 7.975, "by_element": {"Al": {"coordination": 5.4, "bond_A": 1.947, "bader_charge_e": 2.59, "mean_born_charge_e": 3.39, "shift_against_O_pm_per_MV_per_cm": 0.62}, "Hf": {"coordination": 6.6, "bond_A": 2.121, "bader_charge_e": 2.71, "mean_born_charge_e": 5.14, "shift_against_O_pm_per_MV_per_cm": 0.57}, "Zr": {"coordination": 6.6, "bond_A": 2.13, "bader_charge_e": 2.68, "mean_born_charge_e": 5.24, "shift_against_O_pm_per_MV_per_cm": 0.59}, "O": {"coordination": 3.3, "bond_A": 2.111, "bader_charge_e": -1.37, "mean_born_charge_e": -2.58}}, "mean_stress_in_the_plane_GPa": -2.5, "vacancies'_and_guest_anions'_sites": [{"what": "anion vacancy", "bonded_sites": ["Al", "Hf", "Zr"], "nearest_dopant_A": 2.1}], "effective_polar_frequency_per_cm": 328, "ions'_part_of_the_permittivity_33": {"linear": 15.9, "between fields of ±1 MV/cm": 15.9}}}}, "changes": {"from": "Hf0.5Zr0.5O2 with Al on 6.25% of the cation sites and compensating vacancies on 1.56% of the O sites, as a (111) film at 0% biaxial strain", "the polar phase's static permittivity normal to the film": {"r²SCAN+rVV10": 0.2, "r²SCAN": 0.8, "methods_agree_on_the_sign": "too close to tell"}, "the polar phase's e33, in C/m²": {"r²SCAN+rVV10": 0.23, "r²SCAN": -0.02, "methods_agree_on_the_sign": "no"}, "the polar phase's d33 with its plane clamped, in pm/V": {"r²SCAN+rVV10": 6.66, "r²SCAN": 5.89, "methods_agree_on_the_sign": "yes"}, "the tetragonal phase's static permittivity normal to the film, with its fourfold axis at about 55° to the film's normal": {"r²SCAN+rVV10": -0.9, "r²SCAN": 5.0, "PBEsol": -1.3, "LDA": 0.1, "methods_agree_on_the_sign": "no", "note": "In at least one method the other case's tetragonal cell is far from its pure phase."}}, "r²SCAN+rVV10_structure_of_the_polar_phase": {"cell_A": [[10.543, -0.097, -0.184], [-0.147, 10.142, -0.184], [-0.147, -0.097, 10.122]], "fractional_positions": {"Al": "0.9956 0.9902 0.9904; 0.7789 0.5150 0.7342", "Hf": "0.9879 0.9856 0.4963; 0.0114 0.7578 0.2361; 0.9890 0.4915 0.5073; 0.0061 0.2325 0.7355; 0.7362 0.7561 0.5028; 0.7428 0.2697 0.5160; 0.5205 0.7544 0.7504; 0.5170 0.7471 0.2427; 0.4661 0.4900 0.0036; 0.4917 0.4914 0.5085; 0.5098 0.2412 0.7335; 0.2685 0.9969 0.2487; 0.2375 0.7593 0.0079; 0.2339 0.7603 0.4980; 0.2183 0.2545 0.0013", "Zr": "0.0153 0.7627 0.7556; 0.9694 0.4902 0.9925; 0.0168 0.2537 0.2506; 0.7706 0.9934 0.7579; 0.7588 0.9896 0.2614; 0.7395 0.7550 0.9929; 0.7705 0.4937 0.2595; 0.7139 0.2833 0.9861; 0.4893 0.9907 0.0072; 0.4875 0.9858 0.5011; 0.5200 0.2595 0.2559; 0.2694 0.9903 0.7596; 0.2613 0.5092 0.7413; 0.2650 0.4905 0.2588; 0.2413 0.2593 0.5069", "O": "0.8694 0.8579 0.8735; 0.8881 0.8625 0.6223; 0.8593 0.8550 0.3713; 0.8964 0.9042 0.1170; 0.9319 0.5978 0.8183; 0.8207 0.5947 0.5738; 0.9380 0.5951 0.3333; 0.8274 0.6135 0.0974; 0.8052 0.4125 0.8798; 0.8901 0.3694 0.6392; 0.8693 0.3577 0.3821; 0.8740 0.3465 0.1210; 0.9232 0.1010 0.8634; 0.8446 0.1137 0.6041; 0.9292 0.0941 0.3308; 0.6169 0.8933 0.8754; 0.6406 0.8976 0.6232; 0.6131 0.8891 0.3727; 0.6447 0.8857 0.1240; 0.6866 0.6536 0.8139; 0.5704 0.6648 0.5713; 0.6818 0.6557 0.3258; 0.5681 0.6574 0.0665; 0.5589 0.3584 0.8912; 0.6447 0.4033 0.6426; 0.6214 0.3930 0.3869; 0.6264 0.4053 0.1304; 0.6794 0.1568 0.8224; 0.5849 0.1572 0.5698; 0.6898 0.1585 0.3375; 0.5995 0.1440 0.0934; 0.3659 0.8559 0.8802; 0.3879 0.8576 0.6284; 0.3597 0.8620 0.3771; 0.3941 0.8623 0.1302; 0.4327 0.5965 0.8247; 0.3236 0.5947 0.5657; 0.4376 0.5898 0.3282; 0.3188 0.5998 0.0891; 0.3131 0.3878 0.8895; 0.3900 0.3660 0.6344; 0.3710 0.3569 0.3827; 0.3806 0.3514 0.1298; 0.4324 0.0970 0.8395; 0.3407 0.1056 0.5931; 0.4370 0.0947 0.3290; 0.3217 0.0941 0.0756; 0.1128 0.9017 0.8889; 0.1388 0.8946 0.6275; 0.1090 0.8889 0.3773; 0.1479 0.8790 0.1365; 0.1803 0.6635 0.8305; 0.0797 0.6541 0.5832; 0.1795 0.6585 0.3220; 0.0663 0.6573 0.0668; 0.0638 0.3592 0.8846; 0.1354 0.3854 0.6321; 0.1189 0.3931 0.3826; 0.1298 0.3889 0.1288; 0.1779 0.1536 0.8203; 0.0832 0.1477 0.5694; 0.1854 0.1578 0.3275; 0.0625 0.1361 0.0829"}}, "notes_on_the_results": {"doubts": ["In every method the tetragonal cell has distorted with the cell's own period, and only 50 to 57% of the Hf and Zr that could have eight bonds keep them. That can halve its permittivity."]}, "run_times": ["one phase's search with PET-MAD, and its r²SCAN+rVV10 relaxations in our DFT code, 3 runs (95 atoms): 912 to 1,065 s each on 4 vCPUs (AMD EPYC).", "one phase's search with PET-MAD, and its r²SCAN+rVV10 relaxations in our DFT code, 3 runs (95 atoms): 923 to 1,369 s each on 8 vCPUs (AMD EPYC).", "one phase's r²SCAN+rVV10 relaxations in our DFT code as a clamped film, with starts and steps from PET-MAD, 3 runs (95 atoms): 198 to 422 s each on 8 vCPUs (AMD EPYC).", "r²SCAN+rVV10 relaxations and responses to fields and strains, for 3 phases, in our DFT code (95 atoms): 3,038 s on 16 vCPUs (AMD EPYC).", "the phases relaxed again in r²SCAN, in our DFT code, with steps from PET-MAD (95 atoms): 240 s on 8 vCPUs (AMD EPYC).", "r²SCAN relaxations and responses to fields and strains, for 3 phases, in our DFT code (95 atoms): 1,174 s on 16 vCPUs (AMD EPYC).", "the phases relaxed again in PBEsol, in our DFT code, with steps from PET-MAD (95 atoms): 115 s on 8 vCPUs (AMD EPYC).", "PBEsol relaxations and responses to fields and strains, for 2 phases, in our DFT code (95 atoms): 485 s on 16 vCPUs (AMD EPYC).", "the phases relaxed again in LDA, in our DFT code, with steps from PET-MAD (95 atoms): 191 s on 8 vCPUs (AMD EPYC).", "LDA relaxations and responses to fields and strains, for 2 phases, in our DFT code (95 atoms): 422 s on 16 vCPUs (AMD EPYC).", "HSE06 single points in our DFT code, with a search for lower electronic states (95 atoms): 30 s on one H200."]}